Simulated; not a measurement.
{"formula": "C8H8CuN10O4", "space_group": "P2_1/c", "property": "orbital make-up of the electronic states", "method": {"name": "r²SCAN+rVV10, with Löwdin's projections of the states", "program": "our DFT code", "known_error": "In our tests on 61 crystals, our DFT code and VASP agreed within 0.05 eV on a centre and 1 point on a share nine times in ten, but another choice of orbitals often changes a share by 10 to 60% of itself, and typically moves a centre by 0.1 eV, or by 0.3 for an early metal's d and 0.7 for a metal's p."}, "notes": ["Our DFT code projects the states on free atoms' orbitals, made orthogonal by Löwdin's method, and our own script averages over energy, so counts and shares are approximate.", "A shell's centre is the mean energy of the middle 80% of its filled states, over all its element's atoms, and its marks are the means around their 10% and 90% points. Its count includes its share of the bonds, so a formally empty shell has one too.", "Energies are from the valence-band top, and states are counted down to −12 eV. A shell may have gaps between its marks, so its centre is a mean and needn't be a level. Weight in a distant band can pull a mark far out, and the centre too.", "The shares of the highest filled and the lowest empty state are means over any states that are degenerate with them. Those within 0.3 eV can differ, since a flatter band nearby can outweigh that state.", "The rest of the states lies in shells that aren't named, such as most elements' outer s, or in no orbital, as between the atoms. Most metals' empty p shells aren't projected on, so their neighbours' counts and shares take in part of that weight.", "The remaining notes are on the crystal's structure and ground state.", "Without a U, the gap in r²SCAN+rVV10 of a compound with moments on an open d shell can be several times too narrow.", "r²SCAN+rVV10 can choose the wrong magnetic order, or give one to a crystal that really has none."], "caution": "Some of these results are doubtful; see the notes after them.", "structure": {"cell": {"a": 6.907, "b": 13.568, "c": 6.766, "beta": 98.76}, "sites": [["Cu", "2a", 0, 0, 0], ["C", "4e", -0.0288, 0.2221, 0.0209], ["C", "4e", 0.0845, 0.1968, 0.5038], ["C", "4e", 0.288, 0.5644, 0.2142], ["C", "4e", 0.2553, 0.1695, 0.9668], ["O", "4e", 0.19, 0.5154, 0.8526], ["O", "4e", 0.4048, 0.6176, 0.7652], ["N", "4e", 0.0796, 0.139, -0.0025], ["N", "4e", 0.2119, 0.5346, 0.3442], ["N", "4e", 0.2623, 0.2318, 0.4694], ["N", "4e", 0.3228, 0.5773, 0.8921], ["N", "4e", 0.3866, 0.6046, 0.0852], ["H", "4e", 0.0568, 0.119, 0.5129], ["H", "4e", 0.1787, 0.7176, 0.4545], ["H", "4e", 0.375, 0.123, 0.9411], ["H", "4e", 0.38, 0.1901, 0.4477]], "relaxed_in": "r²SCAN+rVV10", "starting_structure": "a measured one from the Crystallography Open Database"}, "values": {"filled_shells": {"Cu 3d": {"electrons_per_atom": 9.2, "centre_eV": -2.08, "lower_mark_eV": -4.7, "upper_mark_eV": -0.6}, "C 2p": {"electrons_per_atom": 2.5, "centre_eV": -4.64, "lower_mark_eV": -9.3, "upper_mark_eV": -0.1}, "O 2p": {"electrons_per_atom": 4.4, "centre_eV": -3.62, "lower_mark_eV": -8.6, "upper_mark_eV": -1.2}, "N 2p": {"electrons_per_atom": 3.2, "centre_eV": -4.85, "lower_mark_eV": -9.4, "upper_mark_eV": -1.2}, "H 1s": {"electrons_per_atom": 0.6, "centre_eV": -6.82, "lower_mark_eV": -10.1, "upper_mark_eV": -4.6}}, "shares_within_0.3_eV_of_the_valence_band_top_percent": {"C 2p": 71, "N 2p": 15, "Cu 3d": 8, "O 2p": 2, "the rest": 4}, "shares_within_0.3_eV_of_the_conduction_band_bottom_percent": {"Cu 3d": 59, "N 2p": 19, "C 2p": 3, "O 2p": 2, "H 1s": 1, "the rest": 16}, "shares_of_the_highest_filled_state_percent": {"C 2p": 91, "N 2p": 5, "O 2p": 1, "Cu 3d": 1, "the rest": 1}, "shares_of_the_lowest_empty_state_percent": {"Cu 3d": 59, "N 2p": 19, "C 2p": 3, "O 2p": 2, "H 1s": 1, "the rest": 16}, "other_spins_edge_below_the_valence_band_top_eV": 0.01, "other_spins_edge_above_the_conduction_band_bottom_eV": 1.13, "top_and_bottom_have_opposite_spins": true}, "ground_state": {"method": "r²SCAN+rVV10", "program": "our DFT code", "energy_above_hull_meV_per_atom": 445, "magnetic_order": "ferromagnetic", "kind_of_order_is_decided_in_this_method": false}, "notes_on_the_results": {"notes": ["What a shell has below the lowest energy that is counted, as in the 2s bands of N, O and F, is left out, so its count can be short. That limit may run through a band here, so the marks and centres of H 1s may depend on it.", "The remaining notes are on the crystal's structure and ground state.", "Its volume ends 5% smaller and its cell's c ends 6% shorter than in the measured structure from which it began. The calculation leaves out thermal and zero-point expansion.", "The magnetic order is undecided, since the lowest states are too close to rank with confidence."]}, "run_times": {"this_property": ["Our DFT code, r²SCAN+rVV10 single point with density of states (62 atoms, 48 k-points, 288-point k-mesh for the density of states, spin-polarised): 6.3 min on 16 vCPUs (Intel Xeon)."]}}